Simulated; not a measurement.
{"formula": "CsYW2O8", "space_group": "P-3m1", "property": "band gap", "method": {"name": "HSE06, without phonons or spin–orbit coupling, but for the values that name the coupling", "program": "dft"}, "notes": ["The change that spin–orbit coupling makes to the gap is from HSE06 made self-consistent with it."], "values": {"band_gap_eV": 6.19, "gap_type": "indirect", "valence_top_at": "M", "conduction_bottom_at": "Γ", "least_direct_gap_eV": 6.3, "least_direct_gap_at": "Γ", "band_gap_with_spin_orbit_eV": 6.13, "least_direct_gap_with_spin_orbit_eV": 6.23}, "structure": {"cell": {"a": 6.028, "c": 8.188}, "sites": [["Cs", "1a", 0, 0, 0], ["Y", "1b", 0, 0, 0.5], ["W", "2d", "1/3", "2/3", 0.2641], ["O", "2d", "1/3", "2/3", 0.0518], ["O", "6i", 0.1709, 0.8291, 0.3339]], "relaxed_in": "r²SCAN", "starting_structure": "a calculated one from the Open Quantum Materials Database"}, "ground_state": {"method": "r²SCAN", "program": "dft", "energy_above_hull_meV_per_atom": 16, "band_gap_eV": 5.11, "band_gap_with_spin_orbit_eV": 5.04, "magnetic_order": "none"}, "notes_on_the_results": {"notes": ["The remaining notes are on the crystal's structure and ground state.", "The crystal lies 16 meV per atom above another structure of this formula, one from the Materials Project in space group C2/c."], "on_the_method": {"known_error": "In our tests on 35 oxides of early transition metals to which it gave over 4 eV, HSE06's gap was always wider than the measured one, mostly an edge of absorption, by 1.0 eV on average."}}, "run_times": {"this_property": ["HSE06 single point with band energies, 2 runs (12 atoms, 18 k-points): 6 s (bands at 1 k-point) and 15 s (bands at 3 k-points) on 16 vCPUs.", "HSE06+SOC single point with band energies (12 atoms, 18 k-points, bands at 1 k-point): 28 s on 16 vCPUs (AMD EPYC).", "Together these used 13 vCPU-minutes."]}}